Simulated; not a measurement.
{"formula": "AgC4NH3I", "space_group": "P-1", "property": "refractive index and optical absorption", "method": {"name": "r²SCAN+rVV10 by independent particles, moved to HSE06's gap, without excitons, local fields, phonons or spin–orbit coupling", "program": "dft", "known_error": "In our tests on 54 crystals with direct gaps over 1.2 eV, it missed the refractive index measured below the gap by 3% on average, while Abbe numbers were about a quarter too high, and absorption near the edge was often only half the measured."}, "notes": ["Local fields would lower the index and the absorption most for light polarised perpendicular to its layers. In our tests on four layered semiconductors, that index less the one within the layers was 0.2 to 0.6 too high, so a large birefringence may be half the real one, and a small one many times too small or of the wrong sign. If p, d or f levels of I form a band edge, spin–orbit coupling mixes them, which can brighten a weak or forbidden transition, though not one that parity forbids, and can shrink the spread between polarisations.", "The onsets share the error of HSE06's gap. In our tests on 80 compounds of Cu or Ag, HSE06 missed the measured gap by 0.35 eV on average, and was usually too narrow.", "Coordinates of k are in the reciprocal axes of the conventional cell.", "The remaining notes are on the crystal's structure and ground state.", "r²SCAN+rVV10 puts Cu's and Ag's filled d levels too high, so such a compound's gap is typically 0.6 to 1.1 eV too narrow, and can close.", "With spin–orbit coupling a gap in r²SCAN+rVV10 is usually too narrow, so it needn't be nearer the real one than the gap without."], "caution": "Some of these results are doubtful; see the notes after them.", "structure": {"cell": {"a": 4.575, "b": 7.51, "c": 9.353, "alpha": 65.8, "beta": 75.42, "gamma": 78.36}, "sites": [["Ag", "2i", 0.2134, 0.333, 0.0481], ["C", "2i", 0.0077, 0.9244, 0.5763], ["C", "2i", 0.2577, 0.7776, 0.5905], ["C", "2i", 0.4413, 0.9403, 0.3106], ["C", "2i", 0.4732, 0.7851, 0.4571], ["N", "2i", 0.2117, 0.0808, 0.2935], ["H", "2i", 0.2758, 0.6625, 0.7065], ["H", "2i", 0.3308, 0.3245, 0.5376], ["H", "2i", 0.3869, 0.0498, 0.7956], ["I", "2i", 0.185, 0.6751, 0.134]], "relaxed_in": "r²SCAN+rVV10", "starting_structure": "a calculated one from the Open Quantum Materials Database"}, "values": {"refractive_index_at_long_wavelengths": 2.02, "electronic_permittivity": 4.08, "refractive_index_at_589_nm": 2.11, "refractive_index_at_589_nm_by_polarisation": {"at 27° from b": 1.97, "at 33° from c": 2.08, "at 49° from a": 2.28}, "birefringence_at_long_wavelengths": 0.275, "birefringence_at_589_nm": 0.307, "abbe_number": 13, "onset_of_direct_absorption_at_1_per_μm_eV": 2.89, "onset_above_band_gap_eV": 0.31, "onset_of_direct_absorption_at_10_per_μm_eV": 3.47, "direct_absorption_at_589_nm_per_μm": 0, "efficiency_of_an_ideal_solar_cell_0.5_μm_thick_by_direct_absorption_percent": 4.9}, "ground_state": {"method": "r²SCAN+rVV10", "program": "dft", "energy_above_hull_meV_per_atom": 202, "magnetic_order": "none"}, "notes_on_the_results": {"notes": ["Every transition is moved up by 0.84 eV, which makes the least direct gap 2.85 eV, as in HSE06. The band gap in HSE06 is 2.58 eV, and without phonons nothing is absorbed between the two.", "The transition across r²SCAN+rVV10's least direct gap, at the zone-boundary point k = (0, 0, 0.5), is forbidden or nearly so: its Kane energy 2|p|²/m is under 0.01 eV. The first transition at that point whose mean Kane energy is 1 eV or more lies 1.34 eV higher.", "Some polarisation reaches 1 per μm at 2.86 eV, and at 3.22 eV all of them do, a spread of 0.36 eV. The first polarisation lies at 38° from c and the last at 25° from a, 65° apart.", "Up to 10 eV, the mean ε₂, smoothed by 0.1 eV, has peaks of 1.3 at 3.5 eV, 4.0 at 4.8 eV, 5.2 at 6.0 eV and 4.7 at 8.1 eV.", "Sunlight (AM1.5G) offers 5.3 mA/cm² above the band gap of 2.58 eV, of which a film 500 nm thick on a mirror, with no reflection at its front, absorbs 2.4 by direct transitions. With only the radiative loss of a perfect absorber with that gap, a film's efficiency would be 4.9%.", "Spin–orbit coupling, which is left out, narrows the least direct gap by 0.15 eV, and may move the onsets by as much. The Abbe number would be lower, with the edge so near to blue light."]}, "run_times": {"this_property": ["HSE06 single point with band energies (20 atoms, 45 k-points, bands at 7 k-points): 28 s on 16 vCPUs (AMD EPYC).", "r²SCAN+rVV10 single point with independent-particle optics (20 atoms, 72 k-points, 36-point k-mesh for the optics, 121 bands, k·p interpolation between the k-points): 33 s on 16 vCPUs (AMD EPYC).", "r²SCAN+rVV10 single point with independent-particle optics (20 atoms, 72 k-points, 1 k-point for the optics, 29 empty bands): 17 s on 16 vCPUs (AMD EPYC).", "Together these used 21 vCPU-minutes."]}}